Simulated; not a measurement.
{"formula": "Cr2VO6", "space_group": "Pbcn", "property": "electric field gradients and quadrupole couplings", "method": {"name": "r²SCAN+U (U = 1 eV on Cr and 1 eV on V)", "program": "dft", "known_error": "In our tests on 74 crystals, none a known magnet or with a U, 83 quadrupole couplings lay typically 10% from the measured ones, but small ones can be far off, and in four salts with nearly degenerate d orbitals Fe's Mössbauer splittings were mostly 1.6 to 3 times too large."}, "notes": ["The gradients are for atoms at rest. Vzz is the tensor's principal value of largest size. A coupling is the size of eQVzz/h, for the isotope's tabulated quadrupole moment Q (Stone, IAEA, INDC(NDS)-0833, 2021). A site's number counts its element's sites in the structure's order.", "The gradients are those of the magnetic state, whose order, uneven filling of the orbitals or slight distortion can give a site a gradient or an asymmetry that the structure's symmetry forbids. Where it makes a site's atoms differ, the largest is given. An NQR line leaves out the hyperfine field of that order, which would split it.", "The remaining notes are on the crystal's structure and ground state.", "r²SCAN+U can choose the wrong magnetic order, or give one to a crystal that really has none."], "caution": "Some of these results are doubtful; see the notes after them.", "structure": {"cell": {"a": 4.372, "b": 16.333, "c": 4.812}, "sites": [["Cr", "4c", 0, 0.0512, 0.25], ["Cr", "4c", 0, 0.7186, 0.25], ["V", "4c", 0, 0.3887, 0.25], ["O", "8d", 0.2265, 0.2935, 0.0855], ["O", "8d", 0.2247, 0.3711, 0.5707], ["O", "8d", 0.2388, 0.0411, 0.5917]], "relaxed_in": "r²SCAN+U (U = 1 eV on Cr and 1 eV on V)", "starting_structure": "a calculated one from the Materials Project"}, "values": {"sites": {"Cr1": {"Vzz_1e21_V_per_m2": -0.75, "asymmetry": 0.06, "isotope": "53Cr", "quadrupole_coupling_size_MHz": 2.7, "highest_NQR_line_MHz": 1.35}, "Cr2": {"Vzz_1e21_V_per_m2": 4.18, "asymmetry": 0.46, "isotope": "53Cr", "quadrupole_coupling_size_MHz": 15.2, "highest_NQR_line_MHz": 7.85}, "V": {"Vzz_1e21_V_per_m2": 2.92, "asymmetry": 0.89, "Vzz_axis": "along b", "isotope": "51V", "quadrupole_coupling_size_MHz": 3.67, "highest_NQR_line_MHz": 0.721}, "O1": {"Vzz_1e21_V_per_m2": -3.06, "asymmetry": 0.33, "isotope": "17O", "quadrupole_coupling_size_MHz": 1.89, "highest_NQR_line_MHz": 0.557}, "O2": {"Vzz_1e21_V_per_m2": -4.49, "asymmetry": 0.66, "isotope": "17O", "quadrupole_coupling_size_MHz": 2.78, "highest_NQR_line_MHz": 0.778}, "O3": {"Vzz_1e21_V_per_m2": -3.48, "asymmetry": 0.65, "isotope": "17O", "quadrupole_coupling_size_MHz": 2.15, "highest_NQR_line_MHz": 0.604}}}, "ground_state": {"method": "r²SCAN+U", "program": "dft", "energy_above_hull_meV_per_atom": 48, "magnetic_order": "ferromagnetic"}, "notes_on_the_results": {"notes": ["By Löwdin's projections, V's d orbitals hold 3.11 electrons, and dxy + dx²−y² − (dxz + dyz)/2 − dz² is +0.06, with z along the axis of Vzz. These counts move charge from anions to cations, so they compare only between sites with like neighbours, and to about 0.03 electron. A positive imbalance makes Vzz more positive, but uneven p orbitals, which aren't counted, often outweigh it.", "At Cr1, Cr2, O1, O2 and O3, a coarser mesh of k-points may change the gradient by up to a quarter, or by 0.04 × 10²¹ V/m² where it is small.", "Where the asymmetry is near 1, Vzz's sign and axis say little.", "The remaining notes are on the crystal's structure and ground state.", "Another structure of this formula, one from the Materials Project in space group P4_2/mnm, lies 9 meV per atom below the crystal.", "The electrons with a U may settle in several states, and this is the lowest that a search found in this cell.", "The crystal comes out as a metal with its U, which suits insulators: a U favours moments, and an order of charges or orbitals that would open a gap can be missed."]}, "run_times": {"this_property": ["r²SCAN+U single point with electric field gradients, 2 runs (36 atoms, spin-polarised): 99 s (160 k-points) and 2.5 min (288 k-points) on 16 vCPUs (Intel Xeon).", "r²SCAN+U single point (36 atoms, 240 k-points, spin-polarised): 2.7 min on 16 vCPUs (Intel Xeon).", "Together these used 1.8 vCPU-hours."]}}